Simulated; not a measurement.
{"series": "Core levels after a step on several surfaces: Ti(OiPr)₄ binds at X–H and loses OiPr as iPrOH", "what_changes": "the surface", "about": "These values are gathered from the members' own records, and the series may have further members that aren't given here. A pair of members is compared in the methods that have both. The methods disagree on it if two put it in opposite orders, each by more than any stated margin, and it's otherwise too close to tell if one is within that margin. Signs are counted likewise. A percentage is null where the mean size is within the margin. Agreement between methods doesn't show that they're right.", "quantities": [{"quantity": "Ti 2p3/2 binding energy from the clean face's vacuum level, in eV", "methods_and_checks": ["Plane-wave PAW DFT in VASP 6.6.1, as the difference of total energies with and without a core hole, corrected on a surface for the hole's periodic images. Each functional takes the same structure, which r²SCAN+rVV10 in our DFT code relaxed, mostly from a learned potential's proposal. Each element's binding energies are tied to one measured line, so the functionals' agreement on their size shows little, and it's their changes between members that test them. The runs have a frozen core, and on our test molecules r²SCAN's 2p shifts of Al, Si, P and S were on average 6 to 7% larger than all-electron PySCF's, by up to 0.6 eV, and some metals' were off by as large a share or more. A small shift whose initial- and final-state parts nearly cancel can be off by a larger one. A member with unlike atoms of an element gives the sort that its note names. Unless the quantity names an element, that atom can be of another element from one member to the next, as the one that binds comes first. Outside metals each face has its own zero, its vacuum level, so a change of binding energy between faces includes that of their potentials, and spectra wouldn't show it as it stands. Members can differ in their site and coverage, and their own records have the known errors."], "members": [{"member": "Ge(100)-(2×1), with one OH and one H on each dimer, and every OH on the same side of the row", "note": "2p3/2 of Ti in C9H21O3Ti, bonded to 3 O, and to O of the surface; its own record has a doubt; its sort is unchecked against measurements. Its energy was slow to settle, probably as electrons drifted into a level that the hole pulls down, so every functional's value may include some or all of that transfer.", "HSE06": 461.67, "PBEsol": 461.18}, {"member": "Si₀.₅Ge₀.₅(100)-(2×1), with one H on each dimer atom", "note": "2p3/2 of Ti in C9H21O3Ti, bonded to 3 O, and to Si of the surface; its own record has a doubt; its sort is unchecked against measurements. Its energy was slow to settle, probably as electrons drifted into a level that the hole pulls down, so every functional's value may include some or all of that transfer.", "r²SCAN": 460.99, "HSE06": 460.88, "PBEsol": 460.74}, {"member": "amorphous HfO₂ with 6.7 OH per nm²", "note": "2p3/2 of Ti in C9H21O3Ti, bonded to 3 O, and to 2 O of the surface; its sort is unchecked against measurements", "r²SCAN": 461.73, "HSE06": 461.92, "PBEsol": 461.37}, {"member": "amorphous Ta₂O₅ with 4.7 OH per nm²", "note": "2p3/2 of Ti in C9H21O3Ti, bonded to 3 O, and to 3 O of the surface; its sort is unchecked against measurements", "r²SCAN": 462.38, "HSE06": 462.62, "PBEsol": 461.99}, {"member": "chlorinated α-Al₂O₃(0001), with 5.1 terminal Cl and 5.1 bridging OH per nm²", "note": "2p3/2 of Ti in C9H21O3Ti, bonded to 3 O, and to 3 O of the surface; its own record has a doubt; its sort is unchecked against measurements. Its energy was slow to settle, probably as electrons drifted into a level that the hole pulls down, so every functional's value may include some or all of that transfer.", "r²SCAN": 464.78, "HSE06": 465.12, "PBEsol": 464.24}, {"member": "hydroxylated anatase TiO₂(001), with 4.7 terminal OH per nm²", "note": "2p3/2 of Ti in C9H21O3Ti, bonded to 3 O, and to 2 O of the surface; its sort is unchecked against measurements", "r²SCAN": 462.52, "HSE06": 462.72, "PBEsol": 462.16}, {"member": "hydroxylated bixbyite In₂O₃(111), with 3.4 bridging OH per nm²", "note": "2p3/2 of Ti in C9H21O3Ti, bonded to 3 O, and to O of the surface; its sort is unchecked against measurements", "r²SCAN": 461.44, "HSE06": 461.6, "PBEsol": 461.1}, {"member": "hydroxylated monoclinic HfO₂(-111), with 2.3 terminal OH and 2.3 bridging OH per nm²", "note": "2p3/2 of Ti in C9H21O3Ti, bonded to 3 O, and to 2 O of the surface; its sort is unchecked against measurements", "r²SCAN": 462.45, "HSE06": 462.64, "PBEsol": 462.09}, {"member": "hydroxylated monoclinic HfO₂(-111), with 2.3 terminal OH, 2.3 bridging OH and 2.3 H₂O per nm²", "note": "2p3/2 of Ti in C9H21O3Ti, bonded to 3 O, and to 3 O of the surface; its sort is unchecked against measurements", "r²SCAN": 462.32, "HSE06": 462.57, "PBEsol": 461.93}, {"member": "hydroxylated monoclinic HfO₂(001), with 7.6 bridging OH per nm²", "note": "2p3/2 of Ti in C9H21O3Ti, bonded to 3 O, and to 3 O of the surface; its sort is unchecked against measurements", "r²SCAN": 462.6, "HSE06": 462.84, "PBEsol": 462.19}, {"member": "hydroxylated monoclinic ZrO₂(001), with 7.5 bridging OH per nm²", "note": "2p3/2 of Ti in C9H21O3Ti, bonded to 3 O, and to 3 O of the surface; its sort is unchecked against measurements", "r²SCAN": 462.49, "HSE06": 462.74, "PBEsol": 462.1}, {"member": "hydroxylated wurtzite ZnO(0001), with 5.6 bridging OH per nm²", "note": "2p3/2 of Ti in C9H21O3Ti, bonded to 3 O, and to 2 O of the surface; its own record has a doubt; its sort is unchecked against measurements", "r²SCAN": 459.55, "HSE06": 459.7, "PBEsol": 459.23}, {"member": "hydroxylated wurtzite ZnO(10-10), with 3.0 terminal OH, 3.0 bridging OH and 3.0 H₂O per nm²", "note": "2p3/2 of Ti in C9H21O3Ti, bonded to 3 O, and to O of the surface; its own record has a doubt; its sort is unchecked against measurements. Its energy was slow to settle, probably as electrons drifted into a level that the hole pulls down, so every functional's value may include some or all of that transfer.", "HSE06": 461.56, "PBEsol": 460.96}, {"member": "hydroxylated α-Al₂O₃(0001), with 15.3 bridging OH per nm²", "note": "2p3/2 of Ti in C9H21O3Ti, bonded to 3 O, and to 3 O of the surface; its sort is unchecked against measurements", "r²SCAN": 461.33, "HSE06": 461.58, "PBEsol": 460.94}, {"member": "hydroxylated β-Ga₂O₃(010), with 5.8 terminal OH and 5.8 bridging OH per nm²", "note": "2p3/2 of Ti in C9H21O3Ti, bonded to 3 O, and to 3 O of the surface; its own record has a doubt; its sort is unchecked against measurements", "r²SCAN": 462.95, "HSE06": 463.25, "PBEsol": 462.5}, {"member": "β-Si₃N₄(0001) with 6.0 NH₂ and 6.0 NH per nm²", "note": "2p3/2 of Ti in C9H21O3Ti, bonded to 3 O, and to N of the surface; its own record has a doubt; its sort is unchecked against measurements. Its energy was slow to settle, probably as electrons drifted into a level that the hole pulls down, so every functional's value may include some or all of that transfer. Its values, but for PBEsol's, are from a second start, which stops sooner, with less transfer of electrons, and where a transfer is real the first may be the better.", "r²SCAN": 460.91, "HSE06": 461.06, "PBEsol": 460.56}]}, {"quantity": "O 1s binding energy from the clean face's vacuum level, in eV", "methods_and_checks": ["Plane-wave PAW DFT in VASP 6.6.1, as the difference of total energies with and without a core hole, corrected on a surface for the hole's periodic images. Each functional takes the same structure, which r²SCAN+rVV10 in our DFT code relaxed, mostly from a learned potential's proposal. Each element's binding energies are tied to one measured line, so the functionals' agreement on their size shows little, and it's their changes between members that test them. The runs have a frozen core, and on our test molecules r²SCAN's 2p shifts of Al, Si, P and S were on average 6 to 7% larger than all-electron PySCF's, by up to 0.6 eV, and some metals' were off by as large a share or more. A small shift whose initial- and final-state parts nearly cancel can be off by a larger one. A member with unlike atoms of an element gives the sort that its note names. Unless the quantity names an element, that atom can be of another element from one member to the next, as the one that binds comes first. Outside metals each face has its own zero, its vacuum level, so a change of binding energy between faces includes that of their potentials, and spectra wouldn't show it as it stands. Members can differ in their site and coverage, and their own records have the known errors."], "members": [{"member": "Ge(100)-(2×1), with one OH and one H on each dimer, and every OH on the same side of the row", "note": "1s of O in C9H21O3Ti, bonded to C and Ti; its sort is unchecked against measurements", "r²SCAN": 535.84, "HSE06": 535.84, "PBEsol": 535.91}, {"member": "Si₀.₅Ge₀.₅(100)-(2×1), with one H on each dimer atom", "note": "1s of O in C9H21O3Ti, bonded to C and Ti; its sort is unchecked against measurements", "r²SCAN": 536.08, "HSE06": 536.03, "PBEsol": 536.19}, {"member": "amorphous HfO₂ with 6.7 OH per nm²", "note": "1s of O in C9H21O3Ti, bonded to C and Ti, and to Hf of the surface; its sort is unchecked against measurements", "r²SCAN": 535.52, "HSE06": 535.55, "PBEsol": 535.61}, {"member": "amorphous Ta₂O₅ with 4.7 OH per nm²", "note": "1s of O in C9H21O3Ti, bonded to C and Ti; its sort is unchecked against measurements", "r²SCAN": 535.75, "HSE06": 535.74, "PBEsol": 535.87}, {"member": "chlorinated α-Al₂O₃(0001), with 5.1 terminal Cl and 5.1 bridging OH per nm²", "note": "1s of O in C9H21O3Ti, bonded to C and Ti, and to Al of the surface; its sort is unchecked against measurements", "r²SCAN": 538.75, "HSE06": 538.79, "PBEsol": 538.7}, {"member": "hydroxylated anatase TiO₂(001), with 4.7 terminal OH per nm²", "note": "1s of O in C9H21O3Ti, bonded to C and Ti; its sort is unchecked against measurements", "r²SCAN": 536.22, "HSE06": 536.23, "PBEsol": 536.33}, {"member": "hydroxylated bixbyite In₂O₃(111), with 3.4 bridging OH per nm²", "note": "1s of O in C9H21O3Ti, bonded to C and Ti, and to In of the surface; its sort is unchecked against measurements", "r²SCAN": 535.82, "HSE06": 535.83, "PBEsol": 535.88}, {"member": "hydroxylated monoclinic HfO₂(-111), with 2.3 terminal OH and 2.3 bridging OH per nm²", "note": "1s of O in C9H21O3Ti, bonded to C and Ti, and to Hf of the surface; its sort is unchecked against measurements", "r²SCAN": 536.46, "HSE06": 536.48, "PBEsol": 536.53}, {"member": "hydroxylated monoclinic HfO₂(-111), with 2.3 terminal OH, 2.3 bridging OH and 2.3 H₂O per nm²", "note": "1s of O in C9H21O3Ti, bonded to C and Ti, and to Hf of the surface; its sort is unchecked against measurements", "r²SCAN": 535.85, "HSE06": 535.88, "PBEsol": 535.95}, {"member": "hydroxylated monoclinic HfO₂(001), with 7.6 bridging OH per nm²", "note": "1s of O in C9H21O3Ti, bonded to C and Ti, and to Hf of the surface; its sort is unchecked against measurements", "r²SCAN": 536.33, "HSE06": 536.35, "PBEsol": 536.4}, {"member": "hydroxylated monoclinic ZrO₂(001), with 7.5 bridging OH per nm²", "note": "1s of O in C9H21O3Ti, bonded to C and Ti, and to Zr of the surface; its sort is unchecked against measurements", "r²SCAN": 536.15, "HSE06": 536.19, "PBEsol": 536.23}, {"member": "hydroxylated wurtzite ZnO(0001), with 5.6 bridging OH per nm²", "note": "1s of O in C9H21O3Ti, bonded to C and Ti, and to Zn of the surface; its own record has a doubt; its sort is unchecked against measurements", "r²SCAN": 534.11, "HSE06": 534.09, "PBEsol": 534.2}, {"member": "hydroxylated wurtzite ZnO(10-10), with 3.0 terminal OH, 3.0 bridging OH and 3.0 H₂O per nm²", "note": "1s of O in C9H21O3Ti, bonded to C and Ti; its sort is unchecked against measurements", "r²SCAN": 535.8, "HSE06": 535.88, "PBEsol": 535.84}, {"member": "hydroxylated α-Al₂O₃(0001), with 15.3 bridging OH per nm²", "note": "1s of O in C9H21O3Ti, bonded to C and Ti; its sort is unchecked against measurements", "r²SCAN": 534.88, "HSE06": 534.85, "PBEsol": 535.0}, {"member": "hydroxylated β-Ga₂O₃(010), with 5.8 terminal OH and 5.8 bridging OH per nm²", "note": "1s of O in C9H21O3Ti, bonded to C and Ti; its own record has a doubt; its sort is unchecked against measurements", "r²SCAN": 536.4, "HSE06": 536.44, "PBEsol": 536.44}, {"member": "β-Si₃N₄(0001) with 6.0 NH₂ and 6.0 NH per nm²", "note": "1s of O in C9H21O3Ti, bonded to C and Ti; its sort is unchecked against measurements", "r²SCAN": 535.42, "HSE06": 535.42, "PBEsol": 535.51}], "agreement": {"margin": 0.1, "all methods": {"on_each_member's_sign": {"agree": 16, "disagree": 0}, "on_each_pair's_order": {"agree": 104, "disagree": 0, "too_close_to_tell": 16}}, "HSE06 against r²SCAN": {"on_each_member's_sign": {"agree": 16, "disagree": 0}, "on_each_pair's_order": {"agree": 105, "disagree": 0, "too_close_to_tell": 15}, "mean_difference": 0.0131, "mean_absolute_difference_as_percent_of_the_mean_size": 0.0, "mean_absolute_difference_in_changes_between_members_as_percent_of_their_mean_size": 3.8}, "PBEsol against r²SCAN": {"on_each_member's_sign": {"agree": 16, "disagree": 0}, "on_each_pair's_order": {"agree": 104, "disagree": 0, "too_close_to_tell": 16}, "mean_difference": 0.0756, "mean_absolute_difference_as_percent_of_the_mean_size": 0.0, "mean_absolute_difference_in_changes_between_members_as_percent_of_their_mean_size": 4.6}}}, {"quantity": "C 1s binding energy from the clean face's vacuum level, in eV", "methods_and_checks": ["Plane-wave PAW DFT in VASP 6.6.1, as the difference of total energies with and without a core hole, corrected on a surface for the hole's periodic images. Each functional takes the same structure, which r²SCAN+rVV10 in our DFT code relaxed, mostly from a learned potential's proposal. Each element's binding energies are tied to one measured line, so the functionals' agreement on their size shows little, and it's their changes between members that test them. The runs have a frozen core, and on our test molecules r²SCAN's 2p shifts of Al, Si, P and S were on average 6 to 7% larger than all-electron PySCF's, by up to 0.6 eV, and some metals' were off by as large a share or more. A small shift whose initial- and final-state parts nearly cancel can be off by a larger one. A member with unlike atoms of an element gives the sort that its note names. Unless the quantity names an element, that atom can be of another element from one member to the next, as the one that binds comes first. Outside metals each face has its own zero, its vacuum level, so a change of binding energy between faces includes that of their potentials, and spectra wouldn't show it as it stands. Members can differ in their site and coverage, and their own records have the known errors."], "members": [{"member": "Ge(100)-(2×1), with one OH and one H on each dimer, and every OH on the same side of the row", "note": "1s of C in C9H21O3Ti, bonded to H, O and 2 C; its sort is unchecked against measurements", "r²SCAN": 291.27, "HSE06": 291.33, "PBEsol": 291.27}, {"member": "Si₀.₅Ge₀.₅(100)-(2×1), with one H on each dimer atom", "note": "1s of C in C9H21O3Ti, bonded to H, O and 2 C; its sort is unchecked against measurements", "r²SCAN": 291.35, "HSE06": 291.39, "PBEsol": 291.36}, {"member": "amorphous HfO₂ with 6.7 OH per nm²", "note": "1s of C in C9H21O3Ti, bonded to H, O and 2 C; its sort is unchecked against measurements", "r²SCAN": 290.76, "HSE06": 290.83, "PBEsol": 290.77}, {"member": "amorphous Ta₂O₅ with 4.7 OH per nm²", "note": "1s of C in C9H21O3Ti, bonded to H, O and 2 C; its sort is unchecked against measurements", "r²SCAN": 291.0, "HSE06": 291.06, "PBEsol": 291.02}, {"member": "chlorinated α-Al₂O₃(0001), with 5.1 terminal Cl and 5.1 bridging OH per nm²", "note": "1s of C in C9H21O3Ti, bonded to H, O and 2 C; its sort is unchecked against measurements", "r²SCAN": 293.13, "HSE06": 293.21, "PBEsol": 293.0}, {"member": "hydroxylated anatase TiO₂(001), with 4.7 terminal OH per nm²", "note": "1s of C in C9H21O3Ti, bonded to H, O and 2 C; its sort is unchecked against measurements", "r²SCAN": 291.31, "HSE06": 291.39, "PBEsol": 291.31}, {"member": "hydroxylated bixbyite In₂O₃(111), with 3.4 bridging OH per nm²", "note": "1s of C in C9H21O3Ti, bonded to H, O and 2 C; its sort is unchecked against measurements", "r²SCAN": 290.82, "HSE06": 290.91, "PBEsol": 290.78}, {"member": "hydroxylated monoclinic HfO₂(-111), with 2.3 terminal OH and 2.3 bridging OH per nm²", "note": "1s of C in C9H21O3Ti, bonded to H, O and 2 C; its sort is unchecked against measurements", "r²SCAN": 291.48, "HSE06": 291.56, "PBEsol": 291.46}, {"member": "hydroxylated monoclinic HfO₂(-111), with 2.3 terminal OH, 2.3 bridging OH and 2.3 H₂O per nm²", "note": "1s of C in C9H21O3Ti, bonded to H, O and 2 C; its sort is unchecked against measurements", "r²SCAN": 291.05, "HSE06": 291.11, "PBEsol": 291.06}, {"member": "hydroxylated monoclinic HfO₂(001), with 7.6 bridging OH per nm²", "note": "1s of C in C9H21O3Ti, bonded to H, O and 2 C; its sort is unchecked against measurements", "r²SCAN": 291.43, "HSE06": 291.5, "PBEsol": 291.43}, {"member": "hydroxylated monoclinic ZrO₂(001), with 7.5 bridging OH per nm²", "note": "1s of C in C9H21O3Ti, bonded to H, O and 2 C; its sort is unchecked against measurements", "r²SCAN": 291.35, "HSE06": 291.42, "PBEsol": 291.35}, {"member": "hydroxylated wurtzite ZnO(0001), with 5.6 bridging OH per nm²", "note": "1s of C in C9H21O3Ti, bonded to H, O and 2 C; the mean of 2 at 289.04 and 1 at 289.43 in r²SCAN; its own record has a doubt; its sort is unchecked against measurements", "r²SCAN": 289.17, "HSE06": 289.22, "PBEsol": 289.18}, {"member": "hydroxylated wurtzite ZnO(10-10), with 3.0 terminal OH, 3.0 bridging OH and 3.0 H₂O per nm²", "note": "1s of C in C9H21O3Ti, bonded to H, O and 2 C; its sort is unchecked against measurements", "r²SCAN": 291.16, "HSE06": 291.3, "PBEsol": 291.09}, {"member": "hydroxylated α-Al₂O₃(0001), with 15.3 bridging OH per nm²", "note": "1s of C in C9H21O3Ti, bonded to H, O and 2 C; its sort is unchecked against measurements", "r²SCAN": 290.32, "HSE06": 290.36, "PBEsol": 290.35}, {"member": "hydroxylated β-Ga₂O₃(010), with 5.8 terminal OH and 5.8 bridging OH per nm²", "note": "1s of C in C9H21O3Ti, bonded to H, O and 2 C; the mean of 2 at 291.20 and 1 at 291.97 in r²SCAN; its own record has a doubt; its sort is unchecked against measurements", "r²SCAN": 291.46, "HSE06": 291.55, "PBEsol": 291.43}, {"member": "β-Si₃N₄(0001) with 6.0 NH₂ and 6.0 NH per nm²", "note": "1s of C in C9H21O3Ti, bonded to H, O and 2 C; its sort is unchecked against measurements", "r²SCAN": 290.79, "HSE06": 290.86, "PBEsol": 290.79}], "agreement": {"margin": 0.1, "all methods": {"on_each_member's_sign": {"agree": 16, "disagree": 0}, "on_each_pair's_order": {"agree": 97, "disagree": 0, "too_close_to_tell": 23}}, "HSE06 against r²SCAN": {"on_each_member's_sign": {"agree": 16, "disagree": 0}, "on_each_pair's_order": {"agree": 102, "disagree": 0, "too_close_to_tell": 18}, "mean_difference": 0.0719, "mean_absolute_difference_as_percent_of_the_mean_size": 0.0, "mean_absolute_difference_in_changes_between_members_as_percent_of_their_mean_size": 3.2}, "PBEsol against r²SCAN": {"on_each_member's_sign": {"agree": 16, "disagree": 0}, "on_each_pair's_order": {"agree": 100, "disagree": 0, "too_close_to_tell": 20}, "mean_difference": -0.0125, "mean_absolute_difference_as_percent_of_the_mean_size": 0.0, "mean_absolute_difference_in_changes_between_members_as_percent_of_their_mean_size": 5.0}}}, {"quantity": "shift from the substrate's own line, of a surface atom that the species has changed, in eV", "methods_and_checks": ["Plane-wave PAW DFT in VASP 6.6.1, as the difference of total energies with and without a core hole, corrected on a surface for the hole's periodic images. Each functional takes the same structure, which r²SCAN+rVV10 in our DFT code relaxed, mostly from a learned potential's proposal. Each element's binding energies are tied to one measured line, so the functionals' agreement on their size shows little, and it's their changes between members that test them. The runs have a frozen core, and on our test molecules r²SCAN's 2p shifts of Al, Si, P and S were on average 6 to 7% larger than all-electron PySCF's, by up to 0.6 eV, and some metals' were off by as large a share or more. A small shift whose initial- and final-state parts nearly cancel can be off by a larger one. A member with unlike atoms of an element gives the sort that its note names. Unless the quantity names an element, that atom can be of another element from one member to the next, as the one that binds comes first. Outside metals each face has its own zero, its vacuum level, so a change of binding energy between faces includes that of their potentials, and spectra wouldn't show it as it stands. Members can differ in their site and coverage, and their own records have the known errors."], "members": [{"member": "Si₀.₅Ge₀.₅(100)-(2×1), with one H on each dimer atom", "note": "2p3/2 of surface Si bonded to 3 Ge, and to Ti of the species; its sort is unchecked against measurements", "r²SCAN": -0.36, "HSE06": -0.32, "PBEsol": -0.32}, {"member": "TiN(111), with a full layer of NH in the places of the next N", "note": "1s of surface N bonded to 3 Ti, and to Ti of the species; its own record has a doubt; its sort is unchecked against measurements. With a hole in every cell the work function is under 2 eV, so the species probably draws too many electrons.", "r²SCAN": -0.96, "RPBE": -0.99, "PBEsol": -0.98}, {"member": "amorphous HfO₂ with 6.7 OH per nm²", "note": "1s of surface O bonded to Hf, and to Ti of the species; its sort is unchecked against measurements", "r²SCAN": 0.1, "HSE06": 0.11, "PBEsol": 0.05}, {"member": "amorphous Ta₂O₅ with 4.7 OH per nm²", "note": "1s of surface O bonded to 2 Ta, and to Ti of the species; the mean of 1 at -0.28 and 1 at 0.32 in r²SCAN; its sort is unchecked against measurements", "r²SCAN": 0.02, "HSE06": 0.0, "PBEsol": -0.03}, {"member": "chlorinated α-Al₂O₃(0001), with 5.1 terminal Cl and 5.1 bridging OH per nm²", "note": "1s of surface O bonded to 3 Al, and to Ti of the species; its sort is unchecked against measurements", "r²SCAN": 0.24, "HSE06": 0.31, "PBEsol": 0.21}, {"member": "hydroxylated anatase TiO₂(001), with 4.7 terminal OH per nm²", "note": "1s of surface O bonded to Ti, and to Ti of the species; its sort is unchecked against measurements", "r²SCAN": -0.39, "HSE06": -0.46, "PBEsol": -0.35}, {"member": "hydroxylated bixbyite In₂O₃(111), with 3.4 bridging OH per nm²", "note": "3d5/2 of surface In bonded to 5 O, and to O of the species; its sort is unchecked against measurements", "r²SCAN": 0.17, "HSE06": 0.18, "PBEsol": 0.16}, {"member": "hydroxylated monoclinic HfO₂(-111), with 2.3 terminal OH and 2.3 bridging OH per nm²", "note": "4f7/2 of surface Hf bonded to 6 O, and to O of the species; its sort is unchecked against measurements", "r²SCAN": 0.11, "HSE06": 0.13, "PBEsol": 0.09}, {"member": "hydroxylated monoclinic HfO₂(-111), with 2.3 terminal OH, 2.3 bridging OH and 2.3 H₂O per nm²", "note": "1s of surface O bonded to H and Hf, and to Ti of the species; its sort is unchecked against measurements", "r²SCAN": 1.04, "HSE06": 1.07, "PBEsol": 0.91}, {"member": "hydroxylated monoclinic HfO₂(001), with 7.6 bridging OH per nm²", "note": "1s of surface O bonded to 2 Hf, and to Ti of the species; its sort is unchecked against measurements", "r²SCAN": -0.49, "HSE06": -0.47, "PBEsol": -0.49}, {"member": "hydroxylated monoclinic ZrO₂(001), with 7.5 bridging OH per nm²", "note": "1s of surface O bonded to 2 Zr, and to Ti of the species; its sort is unchecked against measurements", "r²SCAN": -0.39, "HSE06": -0.37, "PBEsol": -0.39}, {"member": "hydroxylated wurtzite ZnO(0001), with 5.6 bridging OH per nm²", "note": "1s of surface O bonded to Zn, and to Ti of the species; its own record has a doubt; its sort is unchecked against measurements. Its polar slab has a field that, by a PBEsol test of one ending, lowers the top's lines against the substrate's own by roughly 0.2 eV, which can be most of a shift.", "r²SCAN": -0.62, "HSE06": -0.53, "PBEsol": -0.73}, {"member": "hydroxylated wurtzite ZnO(10-10), with 3.0 terminal OH, 3.0 bridging OH and 3.0 H₂O per nm²", "note": "1s of surface O bonded to Zn, and to Ti of the species; its sort is unchecked against measurements", "r²SCAN": -0.39, "HSE06": -0.36, "PBEsol": -0.43}, {"member": "hydroxylated α-Al₂O₃(0001), with 15.3 bridging OH per nm²", "note": "1s of surface O bonded to 2 Al, and to Ti of the species; its sort is unchecked against measurements", "r²SCAN": -0.69, "HSE06": -0.64, "PBEsol": -0.66}, {"member": "hydroxylated β-Ga₂O₃(010), with 5.8 terminal OH and 5.8 bridging OH per nm²", "note": "1s of surface O bonded to 2 Ga, and to Ti of the species; its own record has a doubt; its sort is unchecked against measurements", "r²SCAN": -0.1, "HSE06": -0.07, "PBEsol": -0.1}, {"member": "β-Si₃N₄(0001) with 6.0 NH₂ and 6.0 NH per nm²", "note": "1s of surface N bonded to H and Si, and to Ti of the species; its sort is unchecked against measurements", "r²SCAN": 0.37, "HSE06": 0.43, "PBEsol": 0.33}], "agreement": {"margin": 0.1, "all methods": {"on_each_member's_sign": {"agree": 12, "disagree": 0, "too_close_to_tell": 4}, "on_each_pair's_order": {"agree": 101, "disagree": 0, "too_close_to_tell": 19}}, "PBEsol against r²SCAN": {"on_each_member's_sign": {"agree": 12, "disagree": 0, "too_close_to_tell": 4}, "on_each_pair's_order": {"agree": 103, "disagree": 0, "too_close_to_tell": 17}, "mean_difference": -0.0244, "mean_absolute_difference_as_percent_of_the_mean_size": 9.5, "mean_absolute_difference_in_changes_between_members_as_percent_of_their_mean_size": 9.6}, "HSE06 against r²SCAN": {"on_each_member's_sign": {"agree": 12, "disagree": 0, "too_close_to_tell": 3}, "on_each_pair's_order": {"agree": 86, "disagree": 0, "too_close_to_tell": 19}, "mean_difference": 0.026, "mean_absolute_difference_as_percent_of_the_mean_size": 10.4, "mean_absolute_difference_in_changes_between_members_as_percent_of_their_mean_size": 8.1}}}]}